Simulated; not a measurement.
{"formula": "TlAlThS4", "space_group": "P2_1/m", "property": "Bader charges", "method": {"name": "r²SCAN+rVV10, with Bader's analysis of the density", "program": "our DFT code", "known_error": "In our tests on over 100 crystals, our DFT code's and VASP's mean charges of an element differed by 0.01 e in the median, and by about 0.3 e at most, in perchlorates, where our DFT code's match a calculation with all the electrons."}, "notes": ["A Bader charge is not an oxidation state: in a salt it's usually smaller, and in an alloy it also counts how the atoms share the space.", "Our own script averages the atoms' charges, and gives any maximum of the density on a bond between two like atoms of a non-metal or metalloid to those atoms.", "The values leave out spin–orbit coupling.", "The remaining notes are on the crystal's structure and ground state.", "The gap in r²SCAN+rVV10 is typically 20 to 30% too narrow, by our tests."], "structure": {"cell": {"a": 6.574, "b": 6.549, "c": 8.689, "beta": 108.57}, "sites": [["Tl", "2e", 0.2297, 0.25, 0.4361], ["Al", "2e", 0.7178, 0.25, 0.8149], ["Th", "2e", 0.2659, 0.25, 0.9435], ["S", "2e", 0.921, 0.25, 0.6557], ["S", "2e", 0.9284, 0.25, 0.0765], ["S", "4f", 0.4874, 0.5086, 0.7862]], "relaxed_in": "r²SCAN+rVV10", "starting_structure": "a calculated one from the Alexandria database"}, "values": {"mean_charges_e": {"Tl": 0.7, "Al": 2.34, "Th": 2.39, "S": -1.36}, "mean_basin_volumes_Å3": {"Tl": 30.9, "Al": 4.8, "Th": 20.7, "S": 30.2}}, "ground_state": {"method": "r²SCAN+rVV10", "program": "our DFT code", "energy_above_hull_meV_per_atom": 68, "magnetic_order": "none"}, "run_times": {"this_property": ["Our DFT code, r²SCAN+rVV10 single point with Bader charges (14 atoms, 120 k-points): 19 s on 16 vCPUs (Intel Xeon)."]}}